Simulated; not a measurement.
{"formula": "CrRuIr6", "space_group": "P4/mmm", "property": "magnetocrystalline anisotropy and orbital moments", "method": {"name": "r²SCAN with spin–orbit coupling, in the projected form, by second variation, summed by tetrahedra", "program": "dft", "known_error": "On 20 ferromagnetic metals in our tests, given their measured structures and orders, it had the measured easy direction for 16 and the anisotropy constant within a factor of two for 10, but another order can reverse its sign. r²SCAN has no unique form for spins that can tilt. On 60 random magnets with small cells, in the DFT code but with smearing, older PAW data and coarser k-meshes, the spin–orbit part in its multicollinear form, which we trust less, differed from the projected form's by a median of 21%, and had the other sign for 6. In the projected form, second variation came within 10% of self-consistent runs for 56 of the 58 of those that had both."}, "notes": ["In the calculated order, spins are opposed in all of the Cr–Cr pairs at 3.83 Å and in none at 5.40 Å. The real crystal's pattern can be another.", "With so heavy an element, second variation can be a third off a self-consistent result.", "The anisotropy is for 0 K, and includes the dipolar energy. We haven't tested the orbital moments against measurements.", "An element's sites are numbered as they come in the structure.", "The remaining notes are on the crystal's structure and ground state.", "r²SCAN puts the magnetic metals Cr, Fe and Co too low in energy beside many of their compounds, so one that has been made can seem unstable, most of all where that element is among its competing phases.", "r²SCAN can give a metal moments that are too large, or that the real one lacks, and can choose the wrong order."], "structure": {"cell": {"a": 5.398, "c": 3.827}, "sites": [["Cr", "1a", 0, 0, 0], ["Ru", "1c", 0.5, 0.5, 0], ["Ir", "2f", 0, 0.5, 0], ["Ir", "4k", 0.2499, 0.2499, 0.5]], "relaxed_in": "r²SCAN", "starting_structure": "a calculated one from the Alexandria database"}, "values": {"anisotropy_constant_MJ_per_m3": 5.3, "anisotropy_energy_meV_per_magnetic_atom": 3.7, "easy_axis": "c", "direction_is_clear_of_the_k_point_error": true, "orbital_moments_μB": {"spins along c": {"Cr": 0.079, "Ru": -0.002, "Ir1": 0.029}, "spins along a": {"Cr": 0.063, "Ru": 0.026, "Ir1": 0.013}}}, "ground_state": {"method": "r²SCAN", "program": "dft", "energy_above_hull_meV_per_atom": 19, "magnetic_order": "antiferromagnetic"}, "notes_on_the_results": {"notes": ["Spin–orbit coupling is added to the collinear state by second variation. In r²SCAN the spin moments within atomic spheres are Cr ±2.46, Ru ±0.10 μB.", "The easy axis is c. Spins at right angles to it, along a, cost 3.69 meV per magnetic atom more, so K = 5.30 MJ/m³, to within about 0.14 from the k-points and how they are summed.", "In meV per magnetic atom, the energy along a less that along c is made of +3.61 from spin–orbit coupling in second variation with smearing, +0.10 from removing the smearing and −0.02 from the dipolar fields between the atoms (without a sample's shape). Half the change in each element's spin–orbit energy is Cr −0.08, Ru −0.30, Ir +3.68. That splits what two elements cause together equally between them, and would add up to the first part if second order were exact.", "Orbital moments are means over a site's atoms, projected on orthogonalised (Löwdin) atomic orbitals, in second variation, and positive where parallel to the atom's spin.", "The dipolar part is summed over the spin density of the run without spin–orbit coupling. It leaves out each atom's field on itself, taking an atom to be all the points that lie nearest to it.", "In its projected form, r²SCAN sees the spin density only along the direction that is being tested, so a tilt of the spins away from that direction has no exchange field.", "The finest k-mesh has 1,960 points. The directions' energies are summed on it by tetrahedra, which have no smearing but converge more slowly with the k-mesh. The density, the spin and orbital moments and the elements' shares have a Gaussian smearing of 0.1 eV. The PAW data and the cutoff, of 627 eV, are the defaults of the DFT code."]}, "run_times": {"this_property": ["r²SCAN single point (16 atoms, 245 k-points, spin-polarised): 49 s on 8 vCPUs (Intel Xeon).", "NumPy and SciPy, dipolar sum over the spin density: 13 s on 8 vCPUs (Intel Xeon).", "r²SCAN single point with force-theorem magnetic anisotropy, continued from the converged state (16 atoms, 245 k-points, 1,960-point k-mesh for the non-self-consistent bands, spin-polarised): 8.9 min on 8 vCPUs (Intel Xeon).", "Together these used 79 vCPU-minutes."]}}